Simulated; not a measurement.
{"formula": "Ba3NdRu2O9", "space_group": "P6_3/mmc", "property": "effective masses", "method": {"name": "r²SCAN without spin–orbit coupling or phonons, as the bare bands' conductivity masses, averaged over each edge's carriers at 300 K", "program": "Our DFT code and BoltzTraP2 26.3.1", "known_error": "We have no test on magnets or on bands as narrow as its holes', whose masses depend strongly on the functional, and whose real carriers often hop as small polarons."}, "notes": ["A carrier's mass is the harmonic mean over directions.", "The distance to the next band is the least at one k-point, among the states within 0.1 eV of the edge.", "The masses are averaged over magnetic domains.", "Real 4f levels, which are left out, can lie within the gap, and then take the place of a band edge.", "The moments are held in their order, which a real crystal may have lost at 300 K. Another order, even of nearly the same energy, can halve or double a heavy mass.", "The remaining notes are on the crystal's structure and ground state.", "Nd is calculated as trivalent, with its 4f electrons held in the core, so their moment and levels are left out. Its PAW file is pslibrary's, regenerated with an added f projector that was set by agreement with VASP.", "r²SCAN can choose the wrong magnetic order, or give one to a crystal that really has none."], "caution": "Some of these results are doubtful; see the notes after them.", "structure": {"cell": {"a": 5.954, "c": 14.896}, "sites": [["Ba", "2b", 0, 0, 0.25], ["Ba", "4f", "1/3", "2/3", 0.1075], ["Nd", "2a", 0, 0, 0], ["Ru", "4f", "1/3", "2/3", 0.6642], ["O", "6h", 0.5106, 0.0212, 0.25], ["O", "12k", 0.1775, 0.355, 0.594]], "relaxed_in": "r²SCAN", "starting_structure": "a measured one from the Crystallography Open Database"}, "values": {"electron_mass_mₑ": 1.8, "electron_masses_by_direction_mₑ": {"in the ab plane": 2.1, "along c": 1.4}, "electron_density_of_states_mass_mₑ": 2.3, "effective_density_of_conduction_states_at_300_K_per_cm3": 8.8e+19, "distance_to_the_next_conduction_band_of_its_spin_eV": 0.03, "hole_mass_mₑ": 12, "hole_masses_by_direction_mₑ": {"in the ab plane": 12, "along c": 11}, "hole_density_of_states_mass_mₑ": 11, "effective_density_of_valence_states_at_300_K_per_cm3": 9.6e+20, "distance_to_the_next_valence_band_of_its_spin_eV": 0.0}, "ground_state": {"method": "r²SCAN", "program": "our DFT code", "energy_above_hull_meV_per_atom": 0, "magnetic_order_without_4f_moments": "antiferromagnetic"}, "notes_on_the_results": {"notes": ["HSE06 puts a band edge in another valley, so the masses may differ from these.", "The gap of these bands, 0.60 eV, is well under HSE06's, 1.46, so their edges may be other states than the real ones, or have other shapes.", "The magnetic cell is twice as large as the crystal's primitive cell. That folds the bands, so the next band can be the same one, brought from another wavevector.", "The remaining notes are on the crystal's structure and ground state.", "Without a U, the gap in r²SCAN of a compound with moments on an open d shell can be several times too narrow.", "The ground state leaves out spin–orbit coupling, which is strong on Ru, and can change or remove the moments, and with them the order and any gap."]}, "run_times": {"this_property": ["Our DFT code, r²SCAN single point with band energies, 9 runs (60 atoms, 72 k-points, spin-polarised): from 57 s (bands at 1 k-point) to 6.0 min (bands at 160 k-points) on 16 vCPUs (AMD EPYC), summing to 37 min.", "BoltzTraP2, band interpolation and Boltzmann transport (60 atoms, 22 bands, 298 irreducible k-points): 9 s on 4 vCPUs (AMD EPYC).", "Together these used 9.8 vCPU-hours."]}}